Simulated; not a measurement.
{"formula": "CsH", "space_group": "Cmcm", "property": "electronic permittivity and Born charges", "method": {"name": "HSE06 perturbation theory, with the ions held, on the structure from r²SCAN+rVV10", "program": "dft", "known_error": "In our tests of HSE06 on 19 crystals without moments, the electronic permittivity was typically 2% from the measured one, and at worst 35% too low."}, "notes": ["The indices and the reflectance, at normal incidence, hold well below the gap and above the vibrations, and the polarisability is by Clausius and Mossotti's relation. A single permittivity is a mean over directions, and the single index and the reflectance follow from the mean electronic permittivity. The principal indices are listed lowest first, and the birefringence is their spread.", "Tensors have x along a and y in the plane of a and b, and a Born tensor is that of the atom at its site's listed position, with a row for each direction of the field.", "The structure's stability wasn't tested in HSE06.", "The remaining notes are on the crystal's structure and ground state.", "The gap in r²SCAN+rVV10 is typically 20 to 30% too narrow, by our tests."], "caution": "The crystal's structure or ground state is in some doubt; see the notes after the results.", "values": {"electronic_permittivity": 3.2, "refractive_index": 1.79, "principal_refractive_indices": [1.781, 1.792, 1.796], "birefringence": 0.015, "reflectance_below_the_gap": 0.08, "electronic_polarisability_Å3_per_formula_unit": 5.7, "electronic_permittivity_tensor": [[3.17, 0, 0], [0, 3.21, 0], [0, 0, 3.22]], "born_charges_e": [{"site": "Cs", "mean": 1.13, "tensor": [[1.11, 0, 0], [0, 1.12, 0], [0, 0, 1.16]]}, {"site": "H", "mean": -1.13, "tensor": [[-1.11, 0, 0], [0, -1.12, 0], [0, 0, -1.16]]}]}, "measured": ["Measured on CsH (Fm-3m): refractive index 1.28 (at 589 nm)."], "structure": {"cell": {"a": 3.911, "b": 11.507, "c": 5.014}, "sites": [["Cs", "4c", 0, 0.1208, 0.25], ["H", "4c", 0, 0.3891, 0.25]], "relaxed_in": "r²SCAN+rVV10", "starting_structure": "a calculated one from the Materials Cloud three-dimensional crystals database, as copied in the data set Massive Atomic Diversity"}, "ground_state": {"method": "r²SCAN+rVV10", "program": "dft", "energy_above_hull_meV_per_atom": 16, "magnetic_order": "none"}, "notes_on_the_results": {"notes": ["The remaining notes are on the crystal's structure and ground state.", "The crystal lies 16 meV per atom above another structure of this formula, one from the Materials Project in space group Pm-3m.", "Another structure of this formula, a measured one (COD 9008622) in space group Fm-3m, lies 9 meV per atom below the crystal."]}, "run_times": {"this_property": ["HSE06 single point (4 atoms, 48 k-points): 5 s on 16 vCPUs (AMD EPYC).", "HSE06 DFPT permittivity and Born charges with their ground state (4 atoms, 48 k-points, further k-points of its own for the field's response): 16 s on 16 vCPUs (AMD EPYC).", "Together these used 5.6 vCPU-minutes."]}}